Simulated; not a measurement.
{"formula": "Tl3BeF5", "space_group": "I4/mcm", "property": "band gap", "method": {"name": "HSE06, without phonons or spin–orbit coupling, but for the values that name the coupling", "program": "dft", "known_error": "In our tests on ten halides of Tl or Pb, HSE06 without spin–orbit coupling missed the measured gap by 0.3 eV on average, either way."}, "notes": ["The change that spin–orbit coupling makes to the gap is from HSE06 made self-consistent with it.", "In our tests on five halides of Tl or Pb, HSE06's gap with the coupling was 0.4 to 1.0 eV narrower than the measured one.", "Coordinates of k are in the reciprocal axes of the conventional cell."], "values": {"band_gap_eV": 4.55, "gap_type": "indirect", "valence_top_at": "zone-boundary point k = (0, 0, 1)", "conduction_bottom_at": "zone-boundary point k = (0.5, 0.5, 0)", "least_direct_gap_eV": 4.78, "least_direct_gap_at": "Γ", "band_gap_with_spin_orbit_eV": 4.33, "least_direct_gap_with_spin_orbit_eV": 4.55}, "structure": {"cell": {"a": 7.375, "c": 11.34}, "sites": [["Tl", "4a", 0, 0, 0.25], ["Tl", "8h", 0.1825, 0.6825, 0], ["Be", "4b", 0, 0.5, 0.25], ["F", "4c", 0, 0, 0], ["F", "16l", 0.1218, 0.6218, 0.3295]], "relaxed_in": "r²SCAN", "starting_structure": "a calculated one from the Alexandria database"}, "ground_state": {"method": "r²SCAN", "program": "dft", "energy_above_hull_meV_per_atom": 9, "band_gap_eV": 3.86, "band_gap_with_spin_orbit_eV": 3.63, "magnetic_order": "none"}, "run_times": {"this_property": ["HSE06 single point with band energies (18 atoms, 16 k-points, bands at 4 k-points): 20 s on 16 vCPUs (Intel Xeon).", "HSE06 single point (18 atoms, 16 k-points): 8 s on 16 vCPUs (Intel Xeon).", "HSE06+SOC single point (18 atoms, 16 k-points): 1.7 min on 16 vCPUs (Intel Xeon).", "Together these used 35 vCPU-minutes."]}}